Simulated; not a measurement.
{"formula": "Ba6Sr2Ni", "space_group": "Fm-3m", "property": "orbital make-up of the electronic states", "method": {"name": "r²SCAN, with Löwdin's projections of the states", "program": "our DFT code", "known_error": "In our tests on 61 crystals, our DFT code and VASP agreed within 0.05 eV on a centre and 1 point on a share nine times in ten, but another choice of orbitals often changes a share by 10 to 60% of itself, and typically moves a centre by 0.1 eV, or by 0.3 for an early metal's d and 0.7 for a metal's p."}, "notes": ["Our DFT code projects the states on free atoms' orbitals, made orthogonal by Löwdin's method, and our own script averages over energy, so counts and shares are approximate.", "The remaining notes are on the crystal's structure and ground state.", "r²SCAN can give a metal moments that are too large, or that the real one lacks, and can choose the wrong order."], "caution": "Some of these results are doubtful; see the notes after them.", "values": {"filled_shells": null, "shares_at_the_fermi_level_percent": null}, "structure": {"cell": {"a": 12.738}, "sites": [["Ba", "24e", 0.2421, 0, 0], ["Sr", "8c", 0.25, 0.25, 0.25], ["Ni", "4a", 0, 0, 0]], "relaxed_in": "r²SCAN", "starting_structure": "a calculated one from the Alexandria database"}, "ground_state": {"method": "r²SCAN", "program": "our DFT code", "energy_above_hull_meV_per_atom": 34, "magnetic_order": "ferromagnetic", "kind_of_order_is_decided_in_this_method": false}, "notes_on_the_results": {"notes": ["A run for this analysis departs from the ground state's: a moment differs by 0.77 μB. So one of the two isn't converged, or they are in different states. For that reason its figures, which follow, don't count as the crystal's values. Filled states per atom, of the shells that this analysis covers, with their centre, and in brackets their mean energies around the 10% and the 90% mark: Ba 5p, 6.0 electrons at −14.60 eV (−14.76 to −14.46); Ni 3d, 9.2 electrons at −1.68 eV (−1.73 to −1.58). Energies are from the Fermi level, and states are counted down to −12 eV, or −17 for Ba 5p. A shell may have gaps between its marks, and a little weight in a distant band can pull either one far out.", "A run for this analysis departs from the ground state's: a moment differs by 0.77 μB. So one of the two isn't converged, or they are in different states. For that reason its figures, which follow, don't count as the crystal's values. States at the Fermi level, per eV and per atom of each element: Ba 5d 0.846, Sr 4d 0.659 and Ni 3d 0.091. So the states there are 65% Ba 5d, 17% Sr 4d, 1% Ni 3d and 16% in other orbitals. The d shells of Ba and Sr are wide enough to take in part of their neighbours' states, so their shares can be too high. All the states, of both spins, per eV and atom: 0.863 at the Fermi level. Below it they average 0.900 over 0.3 eV and 0.791 over 1.5 eV, and above it 1.736 and 1.977. Within 1.5 eV of the Fermi level, and averaged over about 0.1 eV, that density is highest (2.65) at +0.30 eV. It is lowest (0.32) at −1.30 eV.", "The remaining notes are on the crystal's structure and ground state.", "The magnetic order is undecided, since no order with opposed spins was tried."]}, "run_times": {"this_property": ["Our DFT code, r²SCAN single point with density of states, 8 runs (9 atoms, 9×9×9 k-mesh for the density of states, spin-polarised): from 40 s (5×5×5 k-mesh) to 85 s (8×8×8 k-mesh) on 16 vCPUs (AMD EPYC), summing to 8.4 min.", "Of these, the runs added for the analysis of the shells (methods run: r²SCAN) used 69 vCPU-minutes.", "Of these, the runs added for the analysis of the Fermi level (methods run: r²SCAN) used 66 vCPU-minutes.", "A calculation may also rest on runs that weren't added for it."]}}